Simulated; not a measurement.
{"formula": "VS2", "space_group": "P-3m1", "property": "dilute substitutional solute", "of": {"solute": "Mn"}, "method": {"name": "r²SCAN+rVV10 supercell, relaxed in a fixed cell and corrected for its strain", "program": "dft", "known_error": "In pure non-magnetic metals, plain r²SCAN missed 22 measured heats of solution by 0.13 eV on average and up to 0.5, 32 changes of volume by 0.6 Å³ and up to 3.8, with transition metals' the worst, and 18 bindings with a vacancy by 0.07 eV and up to 0.2, and all three heats at saturation were 0.3 to 0.7 eV too high; no compound was checked; no magnet was checked in this functional."}, "notes": ["One atom of Mn took the place of one of V or S in a ferromagnetic supercell of 54 atoms that repeats every 9.8 Å, and the atoms were relaxed in the fixed cell. Each of two unlike sites was calculated.", "The remaining notes are on the crystal's structure and ground state.", "A real form can lie above another if it is made at high pressure or temperature. DFT can also misrank two forms, as r²SCAN puts rutile above anatase, and hcp Co above bcc.", "r²SCAN+rVV10 can give a metal moments that are too large, or that the real one lacks, and can choose the wrong order."], "caution": "Some of these results are doubtful; see the notes after them.", "structure": {"cell": {"a": 3.257, "c": 5.747}, "sites": [["V", "1a", 0, 0, 0], ["S", "2d", "1/3", "2/3", 0.2472]], "relaxed_in": "r²SCAN+rVV10", "starting_structure": "a calculated one from the Materials Project"}, "values": {"replaces": "V", "heat_of_solution_from_its_element_eV": -2.23, "chemical_potential_of_the_replaced_atom_for_that_heat_from_its_element_eV": -3.08, "heat_of_solution_at_saturation_eV": 0.05, "change_of_volume_Å3_per_solute_atom": 2.1, "solute_moment_μB": 3.0}, "ground_state": {"method": "r²SCAN+rVV10", "program": "dft", "energy_above_hull_meV_per_atom": 27, "magnetic_order": "ferromagnetic", "kind_of_order_is_decided_in_this_method": false}, "notes_on_the_results": {"notes": ["Its heat of solution on V is −2.23 eV, counted from antiferromagnetic δ-Mn (space group Im-3m, lower in r²SCAN+rVV10 than its usual form), so dissolving it gives off heat. By these energies the host lies above a mixture of other phases, and so can't grow in equilibrium. The conditions that those would set stand in for its growth, with a chemical potential, counted from the element at 0 K, of −3.08 eV for V. The heat would be −0.85 eV on S. At saturation the heat on V is 0.05 eV, with chemical potentials, counted from the elements at 0 K, of −2.29 eV for Mn and −3.08 eV for V, in equilibrium with solid VS₄ from the Materials Project, solid V₅S₈ from the Materials Project and solid MnS₂ (structure by analogy). That heat depends on how stable solid MnS₂ really is, for which only a predicted structure was used. The higher the heat at saturation, the less dissolves. The host lies 27 meV per atom above its competing phases of other formulas, and is taken as level with them for the chemical potentials, which is a convention: setting them by the host and some of those phases could move a heat by many times that much.", "With the Mn on V, relaxing moves the nearest atoms: 6 S by 0.04 Å inwards on average. The Mn stays on the site, and as nearest neighbours has 6 S at 2.32 Å. By the cell's stress and the host's bulk modulus, each atom of Mn would swell the crystal by 2.1 Å³, or 12% of a mean atom's volume. The solute is set against the supercell relaxed without it, which lies 0.19 eV under the undistorted crystal. The Mn has a moment of 2.99 μB, along the host's. It changes the crystal's net moment by +2.16 μB.", "On S the Mn would change the volume by +20.1 Å³, ends 2.49 Å off the site, has a moment of 3.98 μB against the host's, and has 5 S at 2.40 to 2.43 Å.", "No site between the atoms was calculated. Each cell was relaxed again after the Mn had been pushed 0.3 Å off its place, so that no symmetry could hold it. That lowered the cell's energy by 0.10 eV for the lone Mn on V and 1.13 eV for the lone Mn on S, and the results above are for those forms. A lower form may still have been missed. Zero-point motion and the entropy of vibrations are left out.", "Only the neutral solute was calculated. The host's bands only touch or overlap slightly, so the real crystal may have a gap, and a charged solute may then cost less.", "The remaining notes are on the crystal's structure and ground state.", "Another structure of this formula, one from the Materials Project in space group P6_3/mmc, lies 13 meV per atom below the crystal.", "The magnetic order is undecided, since the lowest states are too close to rank with confidence.", "The V ions lie on a symmetry axis and, by a rough count from the net moment, may have their d level partly filled, and no run started from a Jahn–Teller distortion that alternates from ion to ion. So r²SCAN+rVV10 could have missed a gap that needs such a distortion, or an order of the orbitals or charges.", "The ground state's bands, in r²SCAN+rVV10, touch or overlap only slightly, and that functional can close a real gap."]}, "run_times": {"this_property": ["Choice of a supercell: 4 s on 16 vCPUs (AMD EPYC).", "r²SCAN+rVV10 single point (3 atoms, 2,592 k-points, spin-polarised): 26 s on 16 vCPUs (AMD EPYC).", "r²SCAN+rVV10 single point, 17 runs (spin-polarised): from 18 s (54 atoms, 18 k-points) to 6.5 min (54 atoms, 144 k-points) on 16 vCPUs (AMD EPYC), summing to 34 min.", "r²SCAN+rVV10 relaxation in a fixed cell, 9 runs (54 atoms, 18 k-points, spin-polarised): from 28 s (4 steps) to 3.9 min (14 steps) on 16 vCPUs (AMD EPYC), summing to 14 min.", "Together these used 13 vCPU-hours.", "Its runs, timed or not, include those on the perfect crystal, but not any shared ones behind its elements' energies and its competing phases."]}}